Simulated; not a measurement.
{"formula": "Y2Ni2Ga", "space_group": "Immm", "property": "Raman spectrum", "method": {"name": "harmonic modes at Γ, from force constants by perturbation theory in r²SCAN", "program": "The DFT code, with our own scripts for the modes and their symmetries", "known_error": "In our tests on 8 metals, half of 23 measured Raman lines were met within 2.1%, but three were 13 to 15% off."}, "notes": ["The lines' areas aren't calculated.", "The k-points can move a metal's low modes far: in our tests a denser mesh raised one by half in one metal, and made a large imaginary one real in another."], "caution": "Some of these results are doubtful; see the notes after them.", "values": {"lines_allowed_by_symmetry": 6, "strongest_line_cm-1": null, "strongest_line_percent_of_area": null, "strongest_line_efficiency_1e-9_per_cm_per_sr": null, "total_efficiency_1e-9_per_cm_per_sr": null, "lines": [{"frequency_cm-1": 125, "symmetry": "Ag", "kinetic_energy_and_motion": "Y 65%, Ni 35%"}, {"frequency_cm-1": 140, "symmetry": "B1g", "kinetic_energy_and_motion": "Ni 100%"}, {"frequency_cm-1": 154, "symmetry": "B2g", "kinetic_energy_and_motion": "Y 100%"}, {"frequency_cm-1": 157, "symmetry": "B3g", "kinetic_energy_and_motion": "Ni 86%"}, {"frequency_cm-1": 172, "symmetry": "B3g", "kinetic_energy_and_motion": "Y 86%"}, {"frequency_cm-1": 189, "symmetry": "Ag", "kinetic_energy_and_motion": "Ni 65%, Y 35%"}], "optical_modes_by_where_symmetry_allows_them": {"Raman": "2Ag + B1g + B2g + 2B3g", "infrared": "2B1u + 2B2u + 2B3u"}}, "structure": {"cell": {"a": 4.169, "b": 5.329, "c": 8.262}, "sites": [["Y", "4i", 0, 0, 0.2982], ["Ni", "4g", 0, 0.2676, 0], ["Ga", "2b", 0, 0.5, 0.5]], "relaxed_in": "r²SCAN", "starting_structure": "a calculated one from the Materials Project"}, "ground_state": {"method": "r²SCAN", "program": "dft", "energy_above_hull_meV_per_atom": 0, "magnetic_order": "none"}, "notes_on_the_results": {"notes": ["In r²SCAN the crystal has no gap, so any laser would be in resonance.", "A separate calculation of its harmonic spectrum, by frozen waves, found no imaginary mode at its own wavevectors.", "The remaining notes are on the crystal's structure and ground state.", "Learned potentials relaxed some other structures of this formula and put them higher, and DFT didn't calculate them, so one may still be lower."]}, "run_times": {"this_property": ["r²SCAN DFPT Γ-point phonons with their ground state (5 atoms, 960 k-points): 4.3 min on 16 vCPUs (AMD EPYC)."]}}